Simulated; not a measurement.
{"formula": "Li3TaO4", "space_group": "C2/m", "property": "electric field gradients and quadrupole couplings", "method": {"name": "r²SCAN", "program": "dft", "known_error": "In our tests on 74 crystals, 83 quadrupole couplings of various elements lay typically 10% from the measured ones, and within 25% four times in five, though small ones can be far off."}, "notes": ["The gradients are for atoms at rest. Vzz is the tensor's principal value of largest size. A coupling is the size of eQVzz/h, for the isotope's tabulated quadrupole moment Q (Stone, IAEA, INDC(NDS)-0833, 2021). A site's number counts its element's sites in the structure's order.", "Spin–orbit coupling is left out, which can move the gradients at and beside Ta. In our tests it moved some heavy elements' by next to nothing, and Bi's in Bi₂Se₃ by over half.", "The remaining notes are on the crystal's structure and ground state.", "In a wide-gap oxide of Ti, V, Nb, Ta, Mo or W, the gap in r²SCAN is typically 0 to 15% below the measured edge of absorption, by our tests."], "caution": "The crystal's structure or ground state is in some doubt; see the notes after the results.", "values": {"sites": {"Li1": {"Vzz_1e21_V_per_m2": 0.045, "asymmetry": 0.14, "Vzz_axis": "at 16° to its shortest bond (to O)", "isotope": "7Li", "quadrupole_coupling_size_MHz": 0.044, "highest_NQR_line_MHz": 0.022}, "Li2": {"Vzz_1e21_V_per_m2": 0.089, "asymmetry": 0.74, "Vzz_axis": "at 82° to its shortest bond (to O)", "isotope": "7Li", "quadrupole_coupling_size_MHz": 0.086, "highest_NQR_line_MHz": 0.047}, "Ta": {"Vzz_1e21_V_per_m2": -42.7, "asymmetry": 0.52, "isotope": "181Ta", "quadrupole_coupling_size_MHz": 3273, "highest_NQR_line_MHz": 682}, "O1": {"Vzz_1e21_V_per_m2": -3.44, "asymmetry": 0.26, "isotope": "17O", "quadrupole_coupling_size_MHz": 2.13, "highest_NQR_line_MHz": 0.631}, "O2": {"Vzz_1e21_V_per_m2": -1.73, "asymmetry": 0.55, "isotope": "17O", "quadrupole_coupling_size_MHz": 1.07, "highest_NQR_line_MHz": 0.306}}}, "structure": {"cell": {"a": 9.82, "b": 3.041, "c": 5.113, "beta": 102.5}, "sites": [["Li", "2a", 0, 0, 0], ["Li", "4i", 0.2486, 0, 0.7925], ["Ta", "2d", 0, 0.5, 0.5], ["O", "4i", 0.1119, 0, 0.3907], ["O", "4i", 0.38, 0, 0.1451]], "relaxed_in": "r²SCAN", "starting_structure": "a calculated one from the Open Quantum Materials Database"}, "ground_state": {"method": "r²SCAN", "program": "dft", "energy_above_hull_meV_per_atom": 60, "magnetic_order": "none"}, "notes_on_the_results": {"notes": ["The remaining notes are on the crystal's structure and ground state.", "The crystal lies 60 meV per atom above another structure of this formula, a measured one (COD 2202041) in space group C2/c."]}, "run_times": {"this_property": ["r²SCAN single point with electric field gradients (8 atoms, 540 k-points): 10 s on 4 vCPUs (AMD EPYC)."]}}